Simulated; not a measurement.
{"formula": "K5PdO2I", "space_group": "P4/mmm", "property": "effective masses", "method": {"name": "r²SCAN+rVV10 without spin–orbit coupling or phonons, as the bare bands' conductivity masses, averaged over each edge's carriers at 300 K", "program": "The DFT code and BoltzTraP2 26.3.1"}, "notes": ["A carrier's mass is the harmonic mean over directions.", "The distance to the next band is the least at one k-point, among the states within 0.1 eV of the edge.", "Spin–orbit coupling on its heavy atoms can change the masses markedly."], "caution": "Some of these results are doubtful; see the notes after them.", "structure": {"cell": {"a": 5.258, "c": 9.185}, "sites": [["K", "1a", 0, 0, 0], ["K", "4i", 0, 0.5, 0.2921], ["Pd", "1b", 0, 0, 0.5], ["O", "2g", 0, 0, 0.2752], ["I", "1c", 0.5, 0.5, 0]], "relaxed_in": "r²SCAN+rVV10", "starting_structure": "a calculated one from the Alexandria database"}, "values": {"electron_mass_mₑ": 0.95, "electron_masses_by_direction_mₑ": {"in the ab plane": 0.8, "along c": 1.6}, "electron_density_of_states_mass_mₑ": 1.5, "effective_density_of_conduction_states_at_300_K_per_cm3": 4.6e+19, "conduction_bottom_at": "X", "distance_to_the_next_conduction_band_eV": 1.8, "hole_mass_mₑ": 9.8, "hole_masses_by_direction_mₑ": {"in the ab plane": 19, "along c": 4.9}, "hole_density_of_states_mass_mₑ": 11, "effective_density_of_valence_states_at_300_K_per_cm3": 9.7e+20, "valence_top_at": "Z", "distance_to_the_next_valence_band_eV": 0.0}, "ground_state": {"method": "r²SCAN+rVV10", "program": "dft", "energy_above_hull_meV_per_atom": 47, "magnetic_order": "none"}, "notes_on_the_results": {"notes": ["Two bands meet at the valence top, to within 5 meV.", "The gap of these bands, 0.67 eV, is well under HSE06's with spin–orbit coupling, 1.55, so their edges may be other states than the real ones, or have other shapes.", "The remaining notes are on the crystal's structure and ground state.", "In our tests on compounds of Rh, Ir, Pd, Pt or Au with oxygen or a halogen, so narrow a gap in r²SCAN+rVV10 was typically 45 to 65% narrower than HSE06's, which may itself be too wide."], "on_the_method": {"known_error": "We have no test on bands as narrow as its holes', whose masses depend strongly on the functional, and whose real carriers often hop as small polarons."}}, "run_times": {"this_property": ["r²SCAN+rVV10 single point with band energies (9 atoms, 100 k-points, bands at 30 k-points): 8 s on 4 vCPUs (AMD EPYC).", "r²SCAN+rVV10 single point with band energies, 4 runs (9 atoms, 100 k-points): from 8 s (bands at 160 k-points) to 17 s (bands at 320 k-points) on 16 vCPUs (Intel Xeon), summing to 43 s.", "BoltzTraP2, band interpolation and Boltzmann transport (9 atoms, 3 bands, 278 irreducible k-points): 4 s on 4 vCPUs (AMD EPYC).", "Together these used 12 vCPU-minutes."]}}